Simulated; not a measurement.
{"fragment": "CH2C(O)CHC(CH2)O", "formula": "C5H5O2", "covered_by": "O*, 6 in the cell, or 6.0 a nm²", "face": "Rh(111)", "about": "Part of a network of reactions for the thermal atomic layer deposition of Rh on itself. The slab was cut from the crystal at rev-vdW-DF2's lattice (a = 3.811 Å), and is 6.6 Å thick, with its lowest 50% of atoms held. In rev-vdW-DF2's tests of this slab with Cl, CO and an adatom, a finer k-mesh than the energies' moved an energy of adsorption by up to 0.01 eV (0.6%), a wider cell (where the site was the same) by 0.04 eV (2.1%), and more held layers by 0.06 eV (3.0%), where the percentages are of those energies' mean size. The clean slab has no moment in rev-vdW-DF2, but r²SCAN+rVV10 has a magnetic state that is 3 meV an atom lower, which isn't used.", "method": "Plane-wave PAW DFT in our DFT code. rev-vdW-DF2 made the structures and vibrations, from starts that learned potentials proposed, and r²SCAN+rVV10, optB88-vdW and RPBE are single points on those structures. optB88-vdW is close kin to rev-vdW-DF2, so their agreement shows little. RPBE has no dispersion, so it binds large fragments too weakly, to the slab and to each other. A star marks what is adsorbed. Energies are electronic, with no zero-point energy unless they say so. PET-MAD ran with D3 dispersion. The slab is Rh64, with its lowest 32 atoms held, in a cell of 1.01 nm² by 22.5 Å, with a dipole correction. Its k-mesh is 2×2 shifted for structures and 3×3 shifted for energies, which are extrapolated from a Gaussian smearing of 0.2 eV. Each energy had a search for lower electronic states. rev-vdW-DF2's also tested for a magnet, and the other methods have spin only where it found one. In a bond or a structure the slab's atoms are marked (s) and the layer's (l), and z is from the slab's highest atom under the layer alone. Atoms count as bonded within 1.22 times the sum of their covalent radii plus 0.1 Å, and hollows of different stacking aren't told apart. Wavenumbers are with the slab held still, so by the reduced mass the stretch of a bond to one of its atoms is too low, by up to about half where that atom is much the lighter. The layer is held still too, so the stretch of a heavy atom's bond to one of its light atoms can be several times too low. The layer's copies are spectators, and whatever the equation names is added to them. Every structure has that same count, which stay whole on the slab but are arranged anew, and its energy is taken against the layer alone, as its own search arranged it, which needn't be the lowest way. What is added can squeeze the spectators into the rest of a small cell, which can cost more than on a wide face at this coverage. Only a metal atom that is added, bare or in a complex, may bond to spectators, and not if one of its ligands is their like. Any other bond to one counts as another species, and so as another step. Whether such a layer would form, or last at a process's temperature, isn't tested here.", "the_layer_alone_in_rev-vdW-DF2": {"copies_by_their_bonds": {"O to 3 Rh": 6}}, "known_errors": ["Against 9 binding energies of H, O and small molecules on Ru, Rh and Ir, derived from measurements, the mean absolute error was 0.33 eV (29% of the mean size) in rev-vdW-DF2, 0.49 (43%) in r²SCAN+rVV10, 0.33 (29%) in optB88-vdW and 0.29 (25%) in RPBE. In rev-vdW-DF2, all of them were too strong. RPBE's error is mostly that of NH₃ and two alkanes, which it binds too weakly or not at all. In rev-vdW-DF2, 7 differences between them of over 0.2 eV (0.61 on average) were 25% off, and 100% had the right sign. So rev-vdW-DF2 missed our pass mark (0.2 eV and 25%, with differences under 50% off and 85% right in sign). Trends between faces are barely tested. No measured case had a halogen, a precursor or a large ligand, or was on Mo or a compound.", "That check is of clean faces. Among spectators only two values were checked, water's binding among O on Ru and CO's barrier to burning among O on Rh (with 0.44 of a layer, against the measured 0.5), and the mean absolute error was 0.18 eV (20% of the mean size) in rev-vdW-DF2, 0.33 (37%) in r²SCAN+rVV10, 0.18 (21%) in optB88-vdW and 0.27 (30%) in RPBE. These are too few for a pass.", "A lower arrangement may exist. A fragment that is no step's reactant has seldom had such a start.", "Of 161 random states and tops on covered faces, a search twice as long from another seed found one lower by over 0.1 eV for 29 (18%), by 1.12 eV at most, and only a higher one for 25. It found one for 1 of the 2 that had none.", "In 14 random cases with no spin in the narrower cells, VASP's r²SCAN+rVV10 gave the saddles' heights over their two ends within 0.008 eV of this program's on average (1.0% of their mean size), and 0.04 eV at worst."], "search": "The learned potential PET-MAD relaxed 56 starts, and then 32 changes to the lowest. Some were set aside, as it broke up (3 starts); it bonded to a spectator (2 starts). Another learned potential relaxed the lowest again. DFT relaxed 5 of the proposed structures.", "reaction": "5 CH4(g) + 2 H2O(g) → CH2C(O)CHC(CH2)O* + 9.5 H2(g)", "its_energy_eV": {"covered": {"rev-vdW-DF2": 5.28, "r²SCAN+rVV10": 5.51, "optB88-vdW": 5.22, "RPBE": 8.23, "range": "3.01 eV, 50% of their mean size (0.29 eV without RPBE)", "signs": "agree"}, "clean": {"rev-vdW-DF2": 4.47, "r²SCAN+rVV10": 4.77, "optB88-vdW": 4.39, "RPBE": 7.13}}, "rise_from_the_clean_face_eV": {"rev-vdW-DF2": 0.81, "r²SCAN+rVV10": 0.75, "optB88-vdW": 0.83, "RPBE": 1.1, "range": "0.35 eV, 40% of their mean size (0.08 eV without RPBE)", "signs": "agree"}, "in_rev-vdW-DF2": {"bonded": "C to 1 Rh (×3); O to 1 Rh (×2)", "bonded_on_the_clean_face": "C to 1 Rh (×3); O to 1 Rh (×2)", "bonds_to_the_slab_Å": {"C1–Rh(s)": [2.14], "O5–Rh(s)": [2.06], "C6–Rh(s)": [2.13], "C9–Rh(s)": [2.15], "O12–Rh(s)": [2.06]}, "own_bonds_Å": {"C1–C4": 1.45, "C4–O5": 1.31, "C4–C6": 1.47, "C6–C8": 1.47, "C8–C9": 1.44, "C8–O12": 1.32}, "bader_charge_e": -0.63, "bader_charges_e": {"C1": -0.11, "C4": 0.69, "O5": -1.03, "C6": -0.11, "C8": 0.65, "C9": -0.1, "O12": -1.0}, "work_function_eV": {"the_layer_alone": 6.18, "with_it": 5.61}, "wavenumbers_cm-1": "111 124 138 251 322 333 348 377 385 390 430 498 591 622 662 742 758 819 872 932 954 956 981 992 1147 1245 1273 1320 1361 1400 1413 2997 3014 3040 3085 3118", "to_the_nearest_spectators_Å": ["H2–O(l) 2.62", "H3–O(l) 3.25", "C9–O(l) 3.26"], "structure_Å": "C1 0.00 0.00 2.04; H2 0.02 1.04 2.39; H3 -0.84 -0.60 2.42; C4 1.29 -0.65 1.98; O5 2.37 0.08 1.90; C6 1.38 -2.12 1.96; H7 0.52 -2.66 2.37; C8 2.63 -2.88 1.96; C9 3.96 -2.31 2.03; H10 4.73 -3.03 2.34; H11 4.06 -1.30 2.42; O12 2.51 -4.19 1.90; Rh(s) -0.10 0.12 -0.10; Rh(s) 2.57 0.20 -0.14; Rh(s) 1.20 -2.17 -0.16; Rh(s) 3.96 -2.18 -0.11; Rh(s) 2.55 -4.45 -0.14; O(l) -0.01 3.35 1.17; O(l) -2.74 -2.89 1.13; O(l) 6.61 -0.64 1.14"}, "run_times": ["a search for a fragment's layers with the learned potential PET-MAD (84 atoms): 712 s on 16 vCPUs (AMD EPYC).", "anneals by molecular dynamics, and relaxations with a learned potential, and not DFT (70 atoms): 103 s on one shared H100.", "relaxations with a learned potential, and not DFT, 2 runs (70 to 82 atoms): 1 s each on one shared H100.", "rev-vdW-DF2 relaxation of a slab in our DFT code, 9 runs (70 to 82 atoms): 34 to 108 s each on 16 vCPUs (AMD EPYC, Intel Xeon).", "rev-vdW-DF2 single point on a slab in our DFT code, with a search for lower electronic states, 3 runs (70 to 82 atoms): 15 to 353 s each on 16 vCPUs (AMD EPYC).", "a search for a fragment's poses with the learned potential PET-MAD (76 atoms): 205 s on 16 vCPUs (AMD EPYC).", "a search for a fragment's poses among spectators with the learned potential PET-MAD (82 atoms): 175 s on 16 vCPUs (AMD EPYC).", "r²SCAN+rVV10 single point on a slab in our DFT code, with a search for lower electronic states, 2 runs (70 to 82 atoms): 150 to 271 s each on 16 vCPUs (AMD EPYC, Intel Xeon).", "optB88-vdW single point on a slab in our DFT code, with a search for lower electronic states, 2 runs (70 to 82 atoms): 65 to 112 s each on 16 vCPUs (Intel Xeon).", "RPBE single point on a slab in our DFT code, with a search for lower electronic states, 2 runs (70 to 82 atoms): 28 to 75 s each on 16 vCPUs (AMD EPYC, Intel Xeon).", "rev-vdW-DF2 force constants of an adsorbate by finite differences in our DFT code, 2 runs (82 atoms): 430 to 2,043 s each on 16 vCPUs (AMD EPYC, Intel Xeon)."]}